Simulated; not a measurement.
{"formula": "Ag2MnTeO6", "space_group": "R3", "property": "dielectric response", "method": {"name": "r²SCAN+U (U = 1.7 eV on Mn) finite displacements for the vibrations and the Born charges, by forces and Berry phases, and HSE06 perturbation theory for the electronic permittivity, at 0 K, in its magnetic order", "program": "dft", "known_error": "In our tests of this method on magnetic insulators in which HSE06 gave a value, most of them with a U, the electronic permittivity was typically 5% from the measured one (12 crystals, whose mean errors reached 10%), and the static one typically 7% (15, many measured at room temperature, whose mean errors reached 21%)."}, "notes": ["Perturbation theory here doesn't take r²SCAN with spin, so the electronic permittivity is HSE06's, on the same structure.", "The indices and the reflectance, at normal incidence, hold well below the gap and above the vibrations, and the polarisability is by Clausius and Mossotti's relation. A single permittivity is a mean over directions, and the single index and the reflectance follow from the mean electronic permittivity. The principal indices are listed lowest first, and the birefringence is their spread.", "Tensors have x along a and y in the plane of a and b, and a Born tensor is that of the atom at its site's listed position, with a row for each direction of the field. An element's sites are numbered in the structure's order.", "The listed frequencies are harmonic, at Γ and transverse, with each degenerate set given once. Stability away from Γ wasn't calculated.", "The static permittivity is for a cell that keeps its shape, so it leaves out any part from a piezoelectric strain.", "The values leave out spin–orbit coupling.", "The remaining notes are on the crystal's structure and ground state.", "In our tests on oxides, the gap in r²SCAN with a U missed measured ones by 0.5 eV on average, and was about as often too wide as too narrow.", "r²SCAN+U can choose the wrong magnetic order, or give one to a crystal that really has none."], "caution": "Some of these results are doubtful; see the notes after them.", "values": {"static_permittivity": 11.8, "electronic_permittivity": 5.1, "ionic_permittivity": 6.7, "refractive_index": 2.26, "principal_refractive_indices": [2.143, 2.314, 2.314], "birefringence": 0.17, "reflectance_below_the_gap": 0.149, "electronic_polarisability_Å3_per_formula_unit": 17.6, "static_permittivity_tensor": [[13.3, 0, 0], [0, 13.3, 0], [0, 0, 8.88]], "electronic_permittivity_tensor": [[5.35, 0, 0], [0, 5.35, 0], [0, 0, 4.59]], "born_charges_e": [{"site": "Ag1", "mean": 1.45, "tensor": [[1.31, -0.01, 0], [0.01, 1.31, 0], [0, 0, 1.73]]}, {"site": "Ag2", "mean": 1.46, "tensor": [[1.25, 0.09, 0], [-0.09, 1.25, 0], [0, 0, 1.89]]}, {"site": "Mn", "mean": 3.67, "tensor": [[4.28, -0.16, 0], [0.16, 4.28, 0], [0, 0, 2.44]]}, {"site": "Te", "mean": 4.88, "tensor": [[5.97, -0.13, 0], [0.13, 5.97, 0], [0, 0, 2.71]]}, {"site": "O1", "mean": -1.93, "tensor": [[-2.25, -0.66, -0.05], [-1.11, -2.03, -0.5], [-0.07, -0.44, -1.51]]}, {"site": "O2", "mean": -1.89, "tensor": [[-2.25, 0.74, -0.21], [1.05, -2.0, 0.47], [-0.16, 0.47, -1.42]]}], "infrared_active_frequencies_cm-1": [85, 88, 94, 130, 205, 219, 285, 311, 321, 369, 463, 497, 552, 562, 591, 607, 654, 656], "permittivity_that_each_adds": [0.05, 1.63, 0.01, 1.05, 0.03, 0.2, 0.0, 0.0, 0.91, 0.01, 1.42, 0.89, 0.09, 0.06, 0.02, 0.26, 0.0, 0.07], "other_optical_frequencies_cm-1": [], "highest_polar_longitudinal_frequency_cm-1": 681}, "structure": {"cell": {"a": 5.124, "c": 16.826}, "sites": [["Ag", "3a", 0, 0, 0], ["Ag", "3a", 0, 0, 0.2869], ["Mn", "3a", 0, 0, 0.4794], ["Te", "3a", 0, 0, 0.8074], ["O", "9b", 0.008, 0.3844, 0.0794], ["O", "9b", 0.0498, 0.7148, 0.5409]], "relaxed_in": "r²SCAN+U (U = 1.7 eV on Mn)", "starting_structure": "a calculated one, made by putting other elements into a structure from the Materials Project or the Crystallography Open Database and relaxing it with the learned potential PET-OMat"}, "ground_state": {"method": "r²SCAN+U", "program": "dft", "energy_above_hull_meV_per_atom": 0, "magnetic_order": "ferromagnetic"}, "notes_on_the_results": {"notes": ["Of the 6.70 that the ions add to the mean permittivity, 1.63 comes from the vibration at 88 cm⁻¹ (kinetic energy 57% Ag, 21% Te and 14% O), 1.42 from that at 463 cm⁻¹ (80% O and 19% Mn) and 1.05 from that at 130 cm⁻¹ (52% Ag, 28% O and 12% Te). The polar vibrations' mean frequency, weighted by what each adds and taken over inverse squares, is 149 cm⁻¹.", "The lowest optical vibration's kinetic energy is 99% Ag, and the highest one's 94% O.", "The stiffness against its softest strain is too small, or too uncertain, to tell whether the structure is mechanically stable.", "Where the gap without exact exchange is narrow or closed, as it is here, HSE06's electronic permittivity can be far off.", "For comparison, the crystal was relaxed again and calculated wholly in PBEsol, with a U of 3.9 eV on Mn. Its volume there is 1.1% smaller. Its gap on the k-mesh is then 0.79 eV. That gives a mean electronic permittivity of 8.67 and a static one of 15.3, with the lowest vibration at 83 cm⁻¹. That relaxation, and any run in PBEsol with phonons or Berry phases, count in this record's times, but not in its values."]}, "run_times": {"this_property": ["r²SCAN+U finite-difference Γ-point phonons with their ground state (10 atoms, 128 k-points, spin-polarised): 74 s on 16 vCPUs (AMD EPYC).", "r²SCAN+U single point with Berry-phase polarisation (10 atoms, 6×6×6 k-mesh, spin-polarised): 37 s on 4 vCPUs (Intel Xeon).", "r²SCAN+U single point with Berry-phase polarisation, 20 runs (10 atoms, 6×6×6 k-mesh, spin-polarised): 8 to 35 s each on 16 vCPUs, summing to 6.8 min.", "HSE06 single point (10 atoms, 50 k-points, spin-polarised): 48 s on 16 vCPUs (Intel Xeon).", "HSE06 DFPT permittivity and Born charges with their ground state (10 atoms, 50 k-points, further k-points of its own for the field's response, spin-polarised): 5.3 min on 16 vCPUs (Intel Xeon).", "PBEsol+U single point, 3 runs (10 atoms, spin-polarised): from 9 s (81 k-points) to 29 s (400 k-points) on 4 vCPUs (AMD EPYC), summing to 59 s.", "PBEsol+U relaxation (10 atoms, 196 k-points, spin-polarised, 6 steps): 16 s on 16 vCPUs (AMD EPYC).", "PBEsol+U single point with band energies (10 atoms, 320 k-points, bands at 175 k-points, spin-polarised): 24 s on 16 vCPUs (AMD EPYC).", "PBEsol+U single point with band energies (10 atoms, 320 k-points, bands at 32 k-points, spin-polarised): 26 s on 4 vCPUs (AMD EPYC).", "PBEsol+U DFPT Γ-point phonons, permittivity and Born charges with their ground state (10 atoms, 196 k-points, further k-points of its own for the field's response, spin-polarised): 40 s on 16 vCPUs (AMD EPYC).", "Together these used 4.3 vCPU-hours."]}}